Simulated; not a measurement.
{"series": "Core levels after a step on α-cristobalite SiO₂(101) with 4.9 single silanols per nm²: first SiHMe(OEt)₂ binds at O–H and loses OEt as EtOH; and in this step O₃ enters the grafted atom's bond to L", "what_changes": "which ligand L reacts", "about": "These values are gathered from the members' own records, and the series may have further members that aren't given here. A pair of members is compared in the methods that have both. The methods disagree on it if two put it in opposite orders, each by more than any stated margin, and it's otherwise too close to tell if one is within that margin. Signs are counted likewise. A percentage is null where the mean size is within the margin. Agreement between methods doesn't show that they're right.", "quantities": [{"quantity": "Si 2p3/2 binding energy from the clean face's vacuum level, in eV", "methods_and_checks": ["Plane-wave PAW DFT in VASP 6.6.1, as the difference of total energies with and without a core hole, corrected on a surface for the hole's periodic images. Each functional takes the same structure, which r²SCAN+rVV10 in our DFT code relaxed, mostly from a learned potential's proposal. Each element's binding energies are tied to one measured line, so the functionals' agreement on their size shows little, and it's their changes between members that test them. The runs have a frozen core, and on our test molecules r²SCAN's 2p shifts of Al, Si, P and S were on average 6 to 7% larger than all-electron PySCF's, by up to 0.6 eV, and some metals' were off by as large a share or more. A small shift whose initial- and final-state parts nearly cancel can be off by a larger one. A member with unlike atoms of an element gives the sort that its note names. Unless the quantity names an element, that atom can be of another element from one member to the next, as the one that binds comes first. Outside metals each face has its own zero, its vacuum level, so a change of binding energy between faces includes that of their potentials, and spectra wouldn't show it as it stands. Members can differ in their site and coverage, and their own records have the known errors."], "members": [{"member": "H", "note": "2p3/2 of Si in C3H9O4Si, bonded to 2 O and C, and to O of the surface; its sort is unchecked against measurements", "r²SCAN": 108.14, "HSE06": 108.22, "PBEsol": 107.96}, {"member": "Me", "note": "2p3/2 of Si in C3H9O4Si, bonded to H and 2 O, and to O of the surface; its sort is unchecked against measurements", "r²SCAN": 108.05, "HSE06": 108.14, "PBEsol": 107.85}], "agreement": {"margin": 0.1, "all methods": {"on_each_member's_sign": {"agree": 2, "disagree": 0}, "on_each_pair's_order": {"agree": 0, "disagree": 0, "too_close_to_tell": 1}}, "HSE06 against r²SCAN": {"on_each_member's_sign": {"agree": 2, "disagree": 0}, "on_each_pair's_order": {"agree": 0, "disagree": 0, "too_close_to_tell": 1}, "mean_difference": 0.085, "mean_absolute_difference_as_percent_of_the_mean_size": 0.1, "mean_absolute_difference_in_changes_between_members_as_percent_of_their_mean_size": null}, "PBEsol against r²SCAN": {"on_each_member's_sign": {"agree": 2, "disagree": 0}, "on_each_pair's_order": {"agree": 0, "disagree": 0, "too_close_to_tell": 1}, "mean_difference": -0.19, "mean_absolute_difference_as_percent_of_the_mean_size": 0.2, "mean_absolute_difference_in_changes_between_members_as_percent_of_their_mean_size": null}}}, {"quantity": "O 1s binding energy from the clean face's vacuum level, in eV", "methods_and_checks": ["Plane-wave PAW DFT in VASP 6.6.1, as the difference of total energies with and without a core hole, corrected on a surface for the hole's periodic images. Each functional takes the same structure, which r²SCAN+rVV10 in our DFT code relaxed, mostly from a learned potential's proposal. Each element's binding energies are tied to one measured line, so the functionals' agreement on their size shows little, and it's their changes between members that test them. The runs have a frozen core, and on our test molecules r²SCAN's 2p shifts of Al, Si, P and S were on average 6 to 7% larger than all-electron PySCF's, by up to 0.6 eV, and some metals' were off by as large a share or more. A small shift whose initial- and final-state parts nearly cancel can be off by a larger one. A member with unlike atoms of an element gives the sort that its note names. Unless the quantity names an element, that atom can be of another element from one member to the next, as the one that binds comes first. Outside metals each face has its own zero, its vacuum level, so a change of binding energy between faces includes that of their potentials, and spectra wouldn't show it as it stands. Members can differ in their site and coverage, and their own records have the known errors."], "members": [{"member": "H", "note": "1s of O in C3H9O4Si, bonded to H and O; its own record has a doubt; its sort is unchecked against measurements. Its energy was slow to settle, probably as electrons drifted into a level that the hole pulls down, so every functional's value may include some or all of that transfer.", "r²SCAN": 539.69, "HSE06": 539.78, "PBEsol": 539.62}, {"member": "Me", "note": "1s of O in C3H9O4Si, bonded to O and C; its own record has a doubt; its sort is unchecked against measurements. Its energy was slow to settle, probably as electrons drifted into a level that the hole pulls down, so every functional's value may include some or all of that transfer.", "r²SCAN": 539.64, "HSE06": 539.72, "PBEsol": 539.67}], "agreement": {"margin": 0.1, "all methods": {"on_each_member's_sign": {"agree": 2, "disagree": 0}, "on_each_pair's_order": {"agree": 0, "disagree": 0, "too_close_to_tell": 1}}, "HSE06 against r²SCAN": {"on_each_member's_sign": {"agree": 2, "disagree": 0}, "on_each_pair's_order": {"agree": 0, "disagree": 0, "too_close_to_tell": 1}, "mean_difference": 0.085, "mean_absolute_difference_as_percent_of_the_mean_size": 0.0, "mean_absolute_difference_in_changes_between_members_as_percent_of_their_mean_size": null}, "PBEsol against r²SCAN": {"on_each_member's_sign": {"agree": 2, "disagree": 0}, "on_each_pair's_order": {"agree": 0, "disagree": 0, "too_close_to_tell": 1}, "mean_difference": -0.02, "mean_absolute_difference_as_percent_of_the_mean_size": 0.0, "mean_absolute_difference_in_changes_between_members_as_percent_of_their_mean_size": null}}}, {"quantity": "C 1s binding energy from the clean face's vacuum level, in eV", "methods_and_checks": ["Plane-wave PAW DFT in VASP 6.6.1, as the difference of total energies with and without a core hole, corrected on a surface for the hole's periodic images. Each functional takes the same structure, which r²SCAN+rVV10 in our DFT code relaxed, mostly from a learned potential's proposal. Each element's binding energies are tied to one measured line, so the functionals' agreement on their size shows little, and it's their changes between members that test them. The runs have a frozen core, and on our test molecules r²SCAN's 2p shifts of Al, Si, P and S were on average 6 to 7% larger than all-electron PySCF's, by up to 0.6 eV, and some metals' were off by as large a share or more. A small shift whose initial- and final-state parts nearly cancel can be off by a larger one. A member with unlike atoms of an element gives the sort that its note names. Unless the quantity names an element, that atom can be of another element from one member to the next, as the one that binds comes first. Outside metals each face has its own zero, its vacuum level, so a change of binding energy between faces includes that of their potentials, and spectra wouldn't show it as it stands. Members can differ in their site and coverage, and their own records have the known errors."], "members": [{"member": "H", "note": "1s of C in C3H9O4Si, bonded to 2 H, O and C; its sort is unchecked against measurements", "r²SCAN": 292.42, "HSE06": 292.48, "PBEsol": 292.37}, {"member": "Me", "note": "1s of C in C3H9O4Si, bonded to 3 H and O; its sort is unchecked against measurements", "r²SCAN": 291.9, "HSE06": 291.95, "PBEsol": 291.81}], "agreement": {"margin": 0.1, "all methods": {"on_each_member's_sign": {"agree": 2, "disagree": 0}, "on_each_pair's_order": {"agree": 1, "disagree": 0}}, "HSE06 against r²SCAN": {"on_each_member's_sign": {"agree": 2, "disagree": 0}, "on_each_pair's_order": {"agree": 1, "disagree": 0}, "mean_difference": 0.055, "mean_absolute_difference_as_percent_of_the_mean_size": 0.0, "mean_absolute_difference_in_changes_between_members_as_percent_of_their_mean_size": 1.9}, "PBEsol against r²SCAN": {"on_each_member's_sign": {"agree": 2, "disagree": 0}, "on_each_pair's_order": {"agree": 1, "disagree": 0}, "mean_difference": -0.07, "mean_absolute_difference_as_percent_of_the_mean_size": 0.0, "mean_absolute_difference_in_changes_between_members_as_percent_of_their_mean_size": 7.7}}}, {"quantity": "shift from the substrate's own line, of a surface atom that the species has changed, in eV", "methods_and_checks": ["Plane-wave PAW DFT in VASP 6.6.1, as the difference of total energies with and without a core hole, corrected on a surface for the hole's periodic images. Each functional takes the same structure, which r²SCAN+rVV10 in our DFT code relaxed, mostly from a learned potential's proposal. Each element's binding energies are tied to one measured line, so the functionals' agreement on their size shows little, and it's their changes between members that test them. The runs have a frozen core, and on our test molecules r²SCAN's 2p shifts of Al, Si, P and S were on average 6 to 7% larger than all-electron PySCF's, by up to 0.6 eV, and some metals' were off by as large a share or more. A small shift whose initial- and final-state parts nearly cancel can be off by a larger one. A member with unlike atoms of an element gives the sort that its note names. Unless the quantity names an element, that atom can be of another element from one member to the next, as the one that binds comes first. Outside metals each face has its own zero, its vacuum level, so a change of binding energy between faces includes that of their potentials, and spectra wouldn't show it as it stands. Members can differ in their site and coverage, and their own records have the known errors."], "members": [{"member": "H", "note": "1s of surface O bonded to Si, and to Si of the species; its sort is unchecked against measurements", "r²SCAN": 0.1, "HSE06": 0.09, "PBEsol": 0.11}, {"member": "Me", "note": "1s of surface O bonded to Si, and to Si of the species; its sort is unchecked against measurements", "r²SCAN": 0.04, "HSE06": 0.03, "PBEsol": 0.03}], "agreement": {"margin": 0.1, "all methods": {"on_each_member's_sign": {"agree": 0, "disagree": 0, "too_close_to_tell": 2}, "on_each_pair's_order": {"agree": 0, "disagree": 0, "too_close_to_tell": 1}}, "HSE06 against r²SCAN": {"on_each_member's_sign": {"agree": 0, "disagree": 0, "too_close_to_tell": 2}, "on_each_pair's_order": {"agree": 0, "disagree": 0, "too_close_to_tell": 1}, "mean_difference": -0.01, "mean_absolute_difference_as_percent_of_the_mean_size": null, "mean_absolute_difference_in_changes_between_members_as_percent_of_their_mean_size": null}, "PBEsol against r²SCAN": {"on_each_member's_sign": {"agree": 0, "disagree": 0, "too_close_to_tell": 2}, "on_each_pair's_order": {"agree": 0, "disagree": 0, "too_close_to_tell": 1}, "mean_difference": 0.0, "mean_absolute_difference_as_percent_of_the_mean_size": null, "mean_absolute_difference_in_changes_between_members_as_percent_of_their_mean_size": null}}}]}